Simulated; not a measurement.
{"formula": "CsBiF6", "space_group": "R-3", "property": "point defect", "of": {"defect": "interstitial H"}, "method": {"name": "DD-RSH-CAM supercell at one k-point, with the atoms held where r²SCAN left them after a search in PBEsol, and corrected for its size", "program": "VASP 6.6.1, with our DFT code for the band gap and the permittivities, and pydefect 0.10.1 for the correction"}, "notes": ["Charges from +1 to −1 were calculated, in a supercell of 48 atoms whose images lie 9.6 Å apart. There, at one mean-value k-point, away from Γ, VASP relaxed twelve defect structures with PBEsol, and then, with r²SCAN, the best at each charge that the defect held. A relaxation stops, often at its first step in the second functional, once it is predicted to gain under 4 meV more in the first or 8 meV in the second, and that gain is counted. One that runs out of steps may have up to 50 meV left. The size correction (after Kumagai and Oba) uses a static permittivity of 5.0 to 5.3 by axis.", "Only its likeliest places were calculated, so a lower one may have been missed. Only the nearest neighbours are listed, so longer bonds may be left out.", "The remaining notes are on the crystal's structure and ground state.", "The gap of a halide in r²SCAN is typically 25 to 35% too narrow, by our tests."], "caution": "Some of these results are doubtful; see the notes after them.", "structure": {"cell": {"a": 7.975, "c": 8.173}, "sites": [["Cs", "3a", 0, 0, 0], ["Bi", "3b", 0, 0, 0.5], ["F", "18f", 0.0503, 0.2229, 0.6456]], "relaxed_in": "r²SCAN", "starting_structure": "a measured one from the Crystallography Open Database"}, "values": {"host_band_gap_eV": 9.07, "stable_charges": [1, 0, -1], "transition_levels": [{"charges": "+1/0", "above_valence_band_eV": 6.11, "below_conduction_band_eV": 2.95}, {"charges": "0/-1", "above_valence_band_eV": 7.06, "below_conduction_band_eV": 2.01}]}, "ground_state": {"method": "r²SCAN", "program": "our DFT code", "energy_above_hull_meV_per_atom": 0, "magnetic_order": "none"}, "notes_on_the_results": {"notes": ["VASP then ran DD-RSH-CAM on three of the defect's structures and on the perfect cell, with the atoms held. Those are the states that were stable in r²SCAN or might become so, and the hybrid hasn't tested any other charge. The valence-band top is the perfect cell's highest level, moved by r²SCAN's step from its k-point to the true top, and the gap of 9.1 eV is DD-RSH-CAM's by our DFT code. These values leave out spin–orbit coupling, which widens the ground state's gap by 0.02 eV. DD-RSH-CAM's share of exact exchange falls from 100% at short range to 45% at long range, which is the inverse of the crystal's electronic permittivity, and is half way between at 0.4 Å.", "As the Fermi level rises through the gap, the defect's charge goes from +1 to 0, then −1. (+1/0) lies 6.11 eV above the valence-band top and 2.95 eV below the conduction-band bottom. (0/−1) lies 7.06 eV above the valence-band top and 2.01 eV below the conduction-band bottom.", "Counting from the valence-band top, the study from r²SCAN's energies, in HSE06's gap of 5.4 eV, has (+1/0) at 3.58 eV; (0/−1) at 4.66 eV. That puts (+1/0) 1.81 eV and (0/−1) 0.74 eV below HSE06's conduction-band bottom.", "At a charge of +1, it has 2 F at 1.13 to 1.17 Å. At a charge of 0, with one unpaired electron and 98% of the atoms' spin on five F and one Bi, it has 1 F at 0.99 Å. At a charge of −1, it has 2 F at 1.13 to 1.17 Å, and 2 F atoms have moved 0.6 to 0.8 Å towards it.", "At a charge of 0, DD-RSH-CAM leaves a force of 1.4 eV/Å, net of any in the perfect cell, on an atom, so that state might gain up to some tenths of an eV by relaxing.", "At a charge of +1 at least one starting structure didn't settle, or rearranged the whole cell, and is left out.", "In r²SCAN another spin lay about as low at a charge of −1. The hybrid wasn't run with that spin, so such a charge may be more stable than it seems here.", "In the study in r²SCAN, the last electron at a charge of −1 is bound hardly more deeply, if at all, than one that traps itself in the perfect crystal, which gains 1.08 eV with its self-interaction avoided. So it may belong or pass to the host, and that charge may not be stable. In our tests on seven alkali halides, DD-RSH-CAM's gap was within 0.45 eV of the measured one in five, and 0.8 and 1.3 eV too wide in the two fluorides. So this gap may be too wide, and levels may lie nearer one edge or both than is given."], "on_the_method": {"known_error": "This sort of defect wasn't checked systematically, but donors' levels deeper than 0.1 eV were 0.4 eV from measured ones on average, and anion vacancies' 0.2 eV."}}, "run_times": {"this_property": ["Our DFT code, r²SCAN DFPT permittivity and Born charges with their ground state (8 atoms, 81 k-points, further k-points of its own for the field's response): 9 s on 16 vCPUs (AMD EPYC).", "Our DFT code, RPA@r²SCAN dielectric matrix at one q-point with its ground state (8 atoms, 4 k-points, 626 empty bands, 150 eV screening cutoff): 9 s on 16 vCPUs (Intel Xeon).", "Our DFT code, DD-RSH-CAM single point (8 atoms, 54 k-points): 22 s on 16 vCPUs (Intel Xeon).", "Our DFT code, DD-RSH-CAM's screened stand-in single point with band energies (8 atoms, 54 k-points, bands at 1 k-point): 28 s on 16 vCPUs (Intel Xeon).", "Our DFT code, r²SCAN single point (8 atoms, 81 k-points): 3 s on 4 vCPUs (AMD EPYC 9R45).", "Our DFT code, HSE06 single point with band energies (8 atoms, 54 k-points, bands at 1 k-point): 17 s on 16 vCPUs (Intel Xeon).", "Our DFT code, r²SCAN single point with band energies (8 atoms, 128 k-points, bands at 4 k-points): 7 s on 4 vCPUs (Intel Xeon).", "Our DFT code, r²SCAN DFPT Γ-point phonons, permittivity and Born charges with their ground state (8 atoms, 81 k-points, further k-points of its own for the field's response): 14 s on 16 vCPUs (AMD EPYC).", "pydefect, finite-size charge corrections, 15 runs: 2 to 3 s each on 4 vCPUs, summing to 40 s.", "Its runs, timed or not, include those on the perfect crystal, and the semilocal search for the defect's structures."]}}